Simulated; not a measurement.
{"formula": "FeP4", "space_group": "C2/c", "property": "Seebeck coefficient against doping and temperature", "of": {"carriers": "holes"}, "method": {"name": "Boltzmann equation at a constant relaxation time, on r²SCAN's bands with spin–orbit coupling", "program": "The DFT code and BoltzTraP2 26.3.1", "known_error": "In our only tests with gaps over 1 eV in r²SCAN, on three oxides and TiCoSb, whose gaps reach 2.2 eV, it fell short of all 14 measured coefficients, typically by a third. Our checks add no k-points between the lines that a note describes, so a value can occasionally be off by several times what they show, above all where many bands cross near an edge, as in a supercell."}, "notes": ["Each mass is that of one parabolic band with as many holes and the same conductivity or Seebeck coefficient. Those are of the holes alone, and count the undoped crystal's own among them.", "The values without an axis are for grains of all orientations side by side. In so low a symmetry the axes are the conductivity's principal ones, which are found anew at each doping and temperature.", "While one sign of carrier conducts, the coefficient depends on how the relaxation time changes with energy, and not on its length. The second set of values has scattering in proportion to the density of states, which in doped crystals missed measurements by more, nearly always falling short, and sometimes had the wrong sign.", "The highest power factor is sought among the dopings of 10¹⁷ to 10²¹ per cm³ that give the coefficient the carriers' own sign, and leave the Fermi level within 0.5 eV of the gap.", "Doping only moves the Fermi level in the static crystal's bands, which is crude at 10²¹ per cm³. Phonon drag and polarons are left out, and whether the crystal can be so doped or so heated isn't calculated.", "The remaining notes are on the crystal's structure and ground state.", "The gap in r²SCAN is typically 20 to 30% too narrow, by our tests."], "caution": "Some of these results are doubtful; see the notes after them.", "values": {"net_doping_per_cm3": [1e+18, 1e+19, 1e+20, 1e+21], "seebeck_coefficient_microvolt_per_K": {"300 K": [612, 414, 219, 62], "600 K": [689, 490, 294, 112], "900 K": [401, 532, 341, 152]}, "seebeck_coefficient_with_scattering_by_density_of_states_microvolt_per_K": {"300 K": [581, 383, 190, 17], "600 K": [645, 447, 249, 57], "900 K": [404, 483, 290, 95]}, "seebeck_coefficient_by_axis_microvolt_per_K": {"best conducting": {"300 K": [609, 411, 216, 57], "600 K": [683, 485, 288, 105], "900 K": [606, 528, 332, 141]}, "second": {"300 K": [619, 421, 224, 54], "600 K": [690, 492, 294, 113], "900 K": [45, 529, 350, 166]}, "third": {"300 K": [638, 440, 246, 102], "600 K": [733, 535, 338, 153], "900 K": [64, 562, 382, 189]}}, "conductivity_over_relaxation_time_1e18_per_ohm_m_s": {"300 K": [0.029, 0.29, 2.8, 22], "600 K": [0.023, 0.23, 2.2, 18], "900 K": [0.026, 0.17, 1.7, 14]}, "conductivity_over_relaxation_time_by_axis_1e18_per_ohm_m_s": {"best conducting": {"300 K": [0.067, 0.67, 6.5, 49], "600 K": [0.052, 0.52, 5.1, 39], "900 K": [0.049, 0.37, 3.6, 29]}, "second": {"300 K": [0.013, 0.13, 1.3, 10], "600 K": [0.01, 0.1, 1.0, 8.0], "900 K": [0.017, 0.079, 0.77, 6.4]}, "third": {"300 K": [0.006, 0.06, 0.62, 7.4], "600 K": [0.0065, 0.065, 0.66, 6.7], "900 K": [0.012, 0.06, 0.59, 5.6]}}, "undoped_seebeck_coefficient_microvolt_per_K": {"600 K": -68, "900 K": -128}, "undoped_seebeck_coefficient_with_scattering_by_density_of_states_microvolt_per_K": {"600 K": -111, "900 K": -55}, "undoped_seebeck_coefficient_by_axis_microvolt_per_K": {"best conducting": {"600 K": 560, "900 K": 346}, "second": {"600 K": -617, "900 K": -494}, "third": {"600 K": -677, "900 K": -494}}, "undoped_conductivity_over_relaxation_time_1e18_per_ohm_m_s": {"600 K": 0.00033, "900 K": 0.021}, "undoped_conductivity_over_relaxation_time_by_axis_1e18_per_ohm_m_s": {"best conducting": {"600 K": 0.00047, "900 K": 0.027}, "second": {"600 K": 0.0003, "900 K": 0.02}, "third": {"600 K": 0.00022, "900 K": 0.015}}, "undoped_carriers_of_each_sign_per_cm3": {"600 K": 6900000000000000.0, "900 K": 5.3e+17}, "fermi_level_below_the_valence_band_top_eV": {"300 K": [-0.13, -0.07, 0.0, 0.12], "600 K": [-0.3, -0.18, -0.06, 0.1], "900 K": [-0.5, -0.33, -0.15, 0.05]}, "conductivity_mass_in_electron_masses": {"300 K": [0.99, 0.99, 1.0, 1.3], "600 K": [1.2, 1.2, 1.3, 1.6], "900 K": [1.7, 1.7, 1.7, 2.1]}, "seebeck_mass_in_electron_masses": {"300 K": [2.5, 2.5, 2.4, 2.1], "600 K": [2.3, 2.3, 2.2, 2.1], "900 K": [2.2, 2.2, 2.2, 2.1]}, "highest_power_factor_over_relaxation_time_1e10_W_per_m_K2_s": {"300 K": 15, "600 K": 27, "900 K": 33}, "doping_at_that_power_factor_per_cm3": {"300 K": 2e+20, "600 K": 4e+20, "900 K": 7e+20}, "seebeck_coefficient_at_that_power_factor_microvolt_per_K": {"300 K": 164, "600 K": 174, "900 K": 184}, "gap_of_these_bands_eV": 1.09}, "structure": {"cell": {"a": 5.044, "b": 10.38, "c": 11.067, "beta": 91.23}, "sites": [["Fe", "4c", 0.25, 0.25, 0], ["Fe", "4e", 0, 0.576, 0.25], ["P", "8f", 0.0395, 0.407, 0.5498], ["P", "8f", 0.0605, 0.1032, 0.5241], ["P", "8f", 0.2009, 0.0721, 0.7161], ["P", "8f", 0.201, 0.2326, 0.2075]], "relaxed_in": "r²SCAN", "starting_structure": "a measured one from the Crystallography Open Database"}, "ground_state": {"method": "r²SCAN", "program": "dft", "energy_above_hull_meV_per_atom": 0, "magnetic_order": "none"}, "notes_on_the_results": {"notes": ["The undoped crystal's own electrons and holes change the coefficient by 10 μV/K or more up to 10¹⁸ per cm³ at 900 K, and the second set's often at heavier doping and lower temperature too. Those values hang on the gap, and on giving electrons and holes the same relaxation time. r²SCAN usually makes a gap too narrow.", "The bands have a gap of 1.09 eV, against a gap of 1.10 eV without spin–orbit coupling.", "Within 0.3 eV of their top, the valence bands have maxima at a point near k = (0.45, 0, 0.39) (2 valleys), at the zone-boundary point k = (0, 1, 0) (one valley, 0.11 eV lower), at Γ (one valley, 0.20 eV lower), at the zone-boundary point k = (0, 1, 0) (one valley, 0.23 eV lower) and further off at other points. Here k is in the reciprocal axes of the conventional cell. Valleys with a barrier of under 15 meV between them count as one. Where two bands cross, the interpolation can make the crossing look like a valley.", "The sums count the calculated bands' states within 1.2 eV of the band edges, with BoltzTraP2's limit on the Fermi function's argument (fd._FD_XMAX) set to 60. For the second set, our script finds the mean squared velocity at each energy in bins of 0.005 meV, on up to eight randomly shifted k-meshes.", "BoltzTraP2 interpolated the bands from 2,467 k-points that symmetry leaves distinct, and misses further points near the edges by about 1 meV. The crystal's lattice planes lie up to 11.1 Å apart, so each k-point near a band edge was put on a line of 16 across the zone, at right angles to those planes. As a check, the sums were repeated with lines of half as many, and with a Fourier series that is smoother from one line to the next, each time with other random shifts. That changes the given tables of Seebeck coefficients and conductivities by 1% or less, with a coefficient's size taken as at least 86 μV/K and at most 500.", "The undoped values hang on the gap, and the coefficient above all on the assumption that electrons and holes have the same relaxation time. At 600 K they hold only for a perfect crystal, since a real one's defects can outnumber so few carriers. At 300 K so few carriers cross the gap that they aren't given."]}, "run_times": {"this_property": ["r²SCAN+SOC single point with band energies, 5 runs (20 atoms, 30 k-points): from 23 s (bands at 44 k-points) to 74 s (bands at 129 k-points) on 16 vCPUs (AMD EPYC), summing to 4.5 min.", "r²SCAN+SOC single point with band energies, 8 runs (20 atoms, 30 k-points): from 2.5 min to 6.5 min (both of those: bands at 243 k-points) on 16 vCPUs (Intel Xeon), summing to 35 min.", "BoltzTraP2, band interpolation and Boltzmann transport, 3 runs (20 atoms, 20 bands): from 31 s (1,238 irreducible k-points) to 73 s (2,467 irreducible k-points) on 4 vCPUs (Intel Xeon), summing to 2.5 min.", "BoltzTraP2, band interpolation and search for valleys (20 atoms, 20 bands, 523 irreducible k-points): 4 s on 4 vCPUs (AMD EPYC).", "Together these used 11 vCPU-hours."]}}